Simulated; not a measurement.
{"formula": "Mg3Si2", "space_group": "P4/mbm", "property": "relaxed structure and formation energy", "method": {"name": "r²SCAN", "program": "dft", "known_error": "On alloys and other crystals with few anions or none in our tests, it missed measured formation enthalpies by 0.05 eV per atom and volumes by 1.5% on average. Its competing phases and elements may have used any of our builds. Put on one zero, their energies agreed within 0.13 meV per atom in nine of ten, but about one magnetic run in fifty ended in another state."}, "notes": ["A learned potential took the relaxation's first steps, and DFT finished it. No distortion of lower symmetry was looked for, except any that an order of spins or orbitals brings, so the crystal may be unstable against one.", "The hull is built from a list of measured and predicted phases of these elements, in the same method. Most of those were relaxed by a learned potential and then loosely by DFT, which in a few left the potential's cell as it was.", "The states at the Fermi level are averaged over about 0.1 eV.", "A label such as Mg1 counts that element's sites, in the structure's order.", "The formation energy is relative to hcp Mg and diamond Si."], "structure": {"cell": {"a": 6.885, "c": 4.013}, "sites": [["Mg", "2a", 0, 0, 0], ["Mg", "4h", 0.1772, 0.6772, 0.5], ["Si", "4g", 0.3803, 0.8803, 0]], "relaxed_in": "r²SCAN", "before_relaxation": {"source": "a calculated one from the Open Quantum Materials Database", "space_group": "P4/mbm", "cell": {"a": 6.902, "c": 4.022}, "sites": [["Mg", "2a", 0, 0, 0], ["Mg", "4h", 0.1771, 0.6771, 0.5], ["Si", "4g", 0.3795, 0.8795, 0]]}}, "values": {"formation_energy_eV_per_atom": -0.058, "energy_above_hull_meV_per_atom": 125, "cohesive_energy_eV_per_atom": 2.95, "band_gap_eV": 0.0, "states_at_fermi_level_per_eV_per_atom": 0.23, "unenhanced_sommerfeld_coefficient_mJ_per_K2_per_mol_of_atoms": 0.54, "density_g_per_cm3": 2.25, "volume_Å3_per_atom": 19.02, "magnetic_order": "none", "dimensions_of_bonding": 3, "is_polar": false, "nearest_neighbours_Å": {"Si–Si": 2.33, "Mg–Si": 2.75}, "neighbours": {"Mg1": "4 Si at 2.75 Å and 8 Mg at 3.23 Å", "Mg2": "6 Si (2 at 2.82 and 4 at 2.89 Å) and 4 Mg at 3.23 Å", "Si": "1 Si at 2.33 Å and 8 Mg (2 at 2.75, 2 at 2.82 and 4 at 2.89 Å)"}, "lowest_mixture_of_other_formulas": [{"formula": "Mg2Si", "space_group": "Fm-3m", "share_of_atoms": 0.9, "formation_energy_eV_per_atom": -0.204, "structure_is_from": "the Materials Project"}, {"formula": "Si", "share_of_atoms": 0.1}], "energy_above_that_mixture_meV_per_atom": 125}, "notes_on_the_results": {"notes": ["Another structure of this formula, one from the Materials Project in space group C2/c, lies 23 meV per atom above the crystal.", "No moments survive from a start with parallel spins."]}, "run_times": {"relaxation_and_ground_state": ["The learned potential PET-MAD, first guess at the structure, which DFT may not use (10 atoms): 14 s on 4 vCPUs (AMD EPYC).", "r²SCAN single point, 4 runs (10 atoms): from 5 s (160 k-points, spin-polarised, light settings) to 8 s (448 k-points) on 4 vCPUs, summing to 26 s.", "r²SCAN relaxation, 2 runs (10 atoms): 11 s (448 k-points, 4 steps) and 16 s (192 k-points, 5 steps) on 4 vCPUs (Intel Xeon).", "r²SCAN single point with band energies (10 atoms, 224 k-points, bands at 138 k-points): 24 s on 4 vCPUs (Intel Xeon Platinum 8488C).", "Together these used 6.1 vCPU-minutes."]}}